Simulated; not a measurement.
{"formula": "Rb2SmYSe4", "space_group": "P2/m", "property": "relaxed structure and formation energy", "method": {"name": "r²SCAN+rVV10", "program": "our DFT code"}, "notes": ["A learned potential took the relaxation's first steps, and DFT finished it. No distortion of lower symmetry was looked for, except any that an order of spins or orbitals brings, so the crystal may be unstable against one.", "The hull is built from a list of measured and predicted phases of these elements, in the same method. Most of those were relaxed by a learned potential and then loosely by DFT, which in a few left the potential's cell as it was.", "A label such as Rb1 counts that element's sites, in the structure's order.", "The formation energy is relative to bcc Rb, rhombohedral Sm, hcp Y (ferromagnetic in r²SCAN+rVV10, unlike the real metal; the moments lower that metal by about 40 meV per Y atom) and trigonal Se.", "Our list of phases has no other structure of this formula, so none was compared.", "Sm is calculated as trivalent, with its 4f electrons held in the core, so their moment and levels are left out. Its PAW file is pslibrary's, regenerated with an added f projector that was set by agreement with VASP.", "Holding 4f in the core leaves false steps in formation energy from one lanthanide to the next. The energy above the hull mostly cancels these steps. A frozen 4f shell overstates the lanthanides' contraction. In our r²SCAN tests against measured cells, insulators' volumes were typically 2% too large with Pr or Nd and 1 to 2% too small with Dy to Tm, against 0.5% too large with Y, La or Lu. Sm's empty 4f level may really lie below the conduction band, and narrow the gap.", "The gap in r²SCAN+rVV10 is usually too narrow, unless a real 4f level lies inside it."], "values": {"formation_energy_eV_per_atom": -2.037, "energy_above_hull_meV_per_atom": 2, "band_gap_eV": 2.22, "gap_is_direct": true, "least_direct_gap_eV": 2.22, "density_g_per_cm3": 4.9, "volume_Å3_per_atom": 30.74, "magnetic_order_without_4f_moments": "none", "dimensions_of_bonding": 3, "is_polar": false, "nearest_neighbours_Å": {"Y–Se": 2.89, "Sm–Se": 2.93, "Rb–Se": 3.39}, "neighbours": {"Rb1": "6 Se at 3.43 Å [RbSe₆ octahedron, angles 76 to 104°]", "Rb2": "6 Se at 3.39 Å [RbSe₆ octahedron, angles 76 to 104°]", "Sm": "6 Se at 2.93 Å [SmSe₆ octahedron, angles 86 to 94°]", "Y": "6 Se (2 at 2.89 and 4 at 2.90 Å) [YSe₆ octahedron, angles 86 to 94°]", "Se1": "1 Y at 2.89 Å, 2 Sm at 2.93 Å and 3 Rb (2 at 3.39 and 1 at 3.43 Å)", "Se2": "2 Y at 2.90 Å, 1 Sm at 2.93 Å and 3 Rb (1 at 3.39 and 2 at 3.43 Å)"}, "lowest_mixture_of_other_formulas": [{"formula": "RbSmSe2", "space_group": "R-3m", "share_of_atoms": 0.5, "formation_energy_eV_per_atom": -2.035, "structure_is_from": "the Materials Project"}, {"formula": "RbYSe2", "space_group": "R-3m", "share_of_atoms": 0.5, "formation_energy_eV_per_atom": -2.043, "structure_is_by_analogy": true}], "energy_above_that_mixture_meV_per_atom": 2}, "structure": {"cell": {"a": 7.342, "b": 4.239, "c": 8.272, "beta": 107.2}, "sites": [["Rb", "1a", 0, 0, 0], ["Rb", "1e", 0.5, 0.5, 0], ["Sm", "1f", 0, 0.5, 0.5], ["Y", "1g", 0.5, 0, 0.5], ["Se", "2m", 0.2375, 0, 0.7004], ["Se", "2n", 0.2711, 0.5, 0.3014]], "relaxed_in": "r²SCAN+rVV10", "before_relaxation": {"source": "a calculated one from the Alexandria database", "space_group": "P2/m", "cell": {"a": 7.424, "b": 4.287, "c": 8.376, "beta": 107.17}, "sites": [["Rb", "1a", 0, 0, 0], ["Rb", "1e", 0.5, 0.5, 0], ["Sm", "1f", 0, 0.5, 0.5], ["Y", "1g", 0.5, 0, 0.5], ["Se", "2m", 0.2369, 0, 0.6985], ["Se", "2n", 0.2719, 0.5, 0.3033]]}}, "notes_on_the_results": {"notes": ["Through its 6 Se, Sm shares edges with 2 Sm and 4 Y. Through its 6 Se, Y shares edges with 4 Sm and 2 Y. That count leaves out Rb.", "No moments survive from a start with parallel spins.", "The band gap is direct, at Γ."], "on_the_method": {"known_error": "On compounds with a large volume per atom in our tests, it missed measured formation enthalpies by 0.06 eV per atom and volumes by 1.7% on average. Its competing phases and elements may have used any of our builds. Put on one zero, their energies agreed within 0.13 meV per atom in nine of ten, but about one magnetic run in fifty ended in another state."}}, "run_times": {"relaxation_and_ground_state": ["The learned potential PET-OMat, first guess at the structure, which DFT may not use (8 atoms): 11 s on 4 vCPUs (AMD EPYC).", "Our DFT code, r²SCAN+rVV10 single point, 2 runs (8 atoms): 23 s (36 k-points, spin-polarised) and 33 s (168 k-points) on 4 vCPUs (Intel Xeon).", "Our DFT code, r²SCAN+rVV10 relaxation (8 atoms, 36 k-points, 5 steps): 20 s on 4 vCPUs (Intel Xeon).", "Our DFT code, r²SCAN+rVV10 single point with band energies (8 atoms, 36 k-points, bands at 100 k-points): 13 s on 16 vCPUs (Intel Xeon).", "Our DFT code, r²SCAN+rVV10 single point with band energies (8 atoms, 36 k-points, bands at 20 k-points): 19 s on 4 vCPUs (Intel Xeon).", "Together these used 11 vCPU-minutes."]}}